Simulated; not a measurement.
{"formula": "K2CdPuS4", "space_group": "P2/m", "property": "magnetic ground state among collinear orders", "method": {"name": "r²SCAN+rVV10", "program": "dft", "known_error": "On compounds of Ce, Yb and the actinides in our tests, it told rightly whether a magnet has a net moment or is an antiferromagnet in 29 of 41, and gave moments to 30 of 43 that have no magnetic order."}, "notes": ["The moments are spins alone, and a site's is that within a sphere whose radius is about 0.4 of its atom's shortest bond.", "A label such as S1 counts that element's sites, in the structure's order.", "The values with spin–orbit coupling rest on a further run, with no atom moved and the spins started along c. All the others leave it out. A small change in an actinide's spin doesn't show that the coupling matters little.", "A partly filled 5f shell has several states in r²SCAN, and a calculation can end in one that is up to 0.1 eV per atom above the lowest, with another gap and another ranking of the magnetic orders.", "The moments on plutonium are the spins alone, without the orbital moment, which opposes the spin and is usually as large or larger. The real moments on plutonium, and their order, may be quite different, or they may vanish. With five 5f electrons plutonium's real moment is about 1 μB at most, and with six it is zero, so a larger spin here doesn't mean a larger real moment.", "r²SCAN puts the filled 5f levels of plutonium too high and the empty ones too low, so the real gap may be much wider than r²SCAN's."], "caution": "Some of these results are doubtful; see the notes after them.", "values": {"magnetic_order": "ferromagnetic", "kind_of_order_is_decided_in_this_method": false, "net_moment_μB_per_formula_unit": 4.0, "magnetisation_T": 0.23, "site_moments_μB": {"Pu": 4.05, "S1": -0.07, "S2": -0.07}, "with_spin_orbit": {"sizes_of_spin_moments_μB": {"Pu": 3.81}, "net_spin_moment_μB_per_formula_unit": 3.85}, "without_it_on_the_same_k_points": {"sizes_of_spin_moments_μB": {"Pu": 4.05}, "net_spin_moment_μB_per_formula_unit": 4.0}, "list_of_orders": [{"order": "parallel spins", "energy_meV_per_magnetic_atom": 0}, {"order": "spins opposed in none of the Pu–Pu pairs at 4.05 Å, none at 6.81 Å and all at 7.66 Å", "energy_meV_per_magnetic_atom": 0.0}, {"order": "spins opposed in none of the Pu–Pu pairs at 4.05 Å, all at 6.81 Å and none at 7.66 Å", "energy_meV_per_magnetic_atom": 1.6}, {"order": "spins opposed in none of the Pu–Pu pairs at 4.05 Å, all at 6.81 Å and all at 7.66 Å", "energy_meV_per_magnetic_atom": 1.8}, {"order": "spins opposed in all of the Pu–Pu pairs at 4.05 Å, all at 6.81 Å and all at 7.66 Å", "energy_meV_per_magnetic_atom": 3.9}]}, "structure": {"cell": {"a": 6.81, "b": 4.052, "c": 7.656, "beta": 108.49}, "sites": [["K", "1a", 0, 0, 0], ["K", "1e", 0.5, 0.5, 0], ["Cd", "1f", 0, 0.5, 0.5], ["Pu", "1g", 0.5, 0, 0.5], ["S", "2m", 0.2396, 0, 0.7001], ["S", "2n", 0.2747, 0.5, 0.2939]], "relaxed_in": "r²SCAN+rVV10", "starting_structure": "a calculated one from the Alexandria database"}, "ground_state": {"method": "r²SCAN+rVV10", "program": "dft", "energy_above_hull_meV_per_atom": 22}, "notes_on_the_results": {"notes": ["By their coarse meshes of k-points, the list's energies can be several meV off.", "The magnetic order is undecided, since the lowest states are too close to rank with confidence. One of them has opposed spins and no net moment, and the values are for another.", "This is the lowest state found from nine collinear starts. The list's distances and energies, per Pu, are from rougher runs with fewer k-points, on the structure relaxed from parallel spins. With the full k-points, and relaxed only where that promised a gain, the best other state lies 0.1 meV per Pu higher. In the rougher runs, an opposed order at +3.9 meV per Pu has a gap in r²SCAN+rVV10 that is 0.41 eV wider than parallel spins'. The list leaves out further states, from +3.9 up."]}}